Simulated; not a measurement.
{"formula": "IrAgZn6", "space_group": "Pmm2", "property": "electric field gradients and quadrupole couplings", "method": {"name": "r²SCAN", "program": "dft", "known_error": "These runs use's own PAW data, which differ from the ground state's."}, "notes": ["The gradients are for atoms at rest. Vzz is the tensor's principal value of largest size. A coupling is the size of eQVzz/h, for the isotope's tabulated quadrupole moment Q (Stone, IAEA, INDC(NDS)-0833, 2021). A site's number counts its element's sites in the structure's order.", "Spin–orbit coupling is left out, which can move the gradients at and beside Ir. In our tests it moved some heavy elements' by next to nothing, and Bi's in Bi₂Se₃ by over half.", "At Ag, Zn1, Zn2, Zn3 and Zn4, a coarser mesh of k-points may change the gradient by up to a quarter, or by 0.04 × 10²¹ V/m² where it is small."], "structure": {"cell": {"a": 4.342, "b": 5.371, "c": 4.857}, "sites": [["Ir", "1a", 0, 0, 0], ["Ag", "1d", 0.5, 0.5, 0.3271], ["Zn", "1b", 0, 0.5, -0.0027], ["Zn", "1c", 0.5, 0, 0.3046], ["Zn", "2g", 0, 0.2367, 0.5042], ["Zn", "2h", 0.5, 0.2462, 0.8251]], "relaxed_in": "r²SCAN", "starting_structure": "a calculated one from the Open Quantum Materials Database"}, "values": {"sites": {"Ir": {"Vzz_1e21_V_per_m2": 7.16, "asymmetry": 0.73, "Vzz_axis": "along b (towards a neighbouring Zn)", "isotope": "191Ir", "quadrupole_coupling_size_MHz": 141, "highest_NQR_line_MHz": 76.6}, "Ag": {"Vzz_1e21_V_per_m2": -3.13, "asymmetry": 0.51}, "Zn1": {"Vzz_1e21_V_per_m2": -5.84, "asymmetry": 0.64, "isotope": "67Zn", "quadrupole_coupling_size_MHz": 17.2, "highest_NQR_line_MHz": 4.84}, "Zn2": {"Vzz_1e21_V_per_m2": -5.34, "asymmetry": 0.25, "isotope": "67Zn", "quadrupole_coupling_size_MHz": 15.7, "highest_NQR_line_MHz": 4.66}, "Zn3": {"Vzz_1e21_V_per_m2": -3.98, "asymmetry": 0.29, "isotope": "67Zn", "quadrupole_coupling_size_MHz": 11.7, "highest_NQR_line_MHz": 3.46}, "Zn4": {"Vzz_1e21_V_per_m2": -3.4, "asymmetry": 0.78, "isotope": "67Zn", "quadrupole_coupling_size_MHz": 10.0, "highest_NQR_line_MHz": 2.75}}}, "ground_state": {"method": "r²SCAN", "program": "dft", "energy_above_hull_meV_per_atom": 49, "magnetic_order": "none"}, "notes_on_the_results": {"notes": ["By Löwdin's projections in the DFT code, Ir's d orbitals hold 8.64 electrons, and dxy + dx²−y² − (dxz + dyz)/2 − dz² is +0.06, with z along the axis of Vzz. These counts move charge from anions to cations, so they compare only between sites with like neighbours, and to about 0.03 electron. A positive imbalance makes Vzz more positive, but uneven p orbitals, which aren't counted, often outweigh it.", "The gradient at Ir is less sure than the known error says."]}, "run_times": {"this_property": ["r²SCAN single point with electric field gradients (8 atoms, 3,432 k-points): 1.8 min on 4 vCPUs (Intel Xeon).", "r²SCAN single point with electric field gradients on a coarser k-mesh as a check (8 atoms, 1,620 k-points): 91 s on 4 vCPUs (Intel Xeon).", "r²SCAN single point (8 atoms, 784 k-points): 53 s on 4 vCPUs (AMD EPYC).", "Together these used 17 vCPU-minutes."]}}